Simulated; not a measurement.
{"formula": "BiMg2VO6", "space_group": "Cmcm", "property": "vacancy", "of": {"defect": "O vacancy", "site": ["O", "8e", 0.1693, 0, 0], "charge": 0}, "method": {"name": "r²SCAN supercell, relaxed in a fixed cell", "program": "dft", "known_error": "In 25 pure metals the vacancy's energy was 0.3 eV from the measured one on average and up to 1.1 eV off, and O's in twelve oxides 0.8 eV and up to 1.9; no alloy or metallic compound was checked, and of magnetic compounds only two oxides, whose O vacancies were 0.3 and 0.9 eV too high."}, "notes": ["It is in a supercell of 120 atoms that repeats every 10.9 Å.", "In the compound the chemical potential of O is at most its element's, and wherever it is lower, the vacancy costs less by as much.", "Only the neutral defect was calculated, though in a crystal with a gap a charged one may cost less.", "An element's sites are numbered in the order in which the structure lists them.", "The values leave out spin–orbit coupling.", "The remaining notes are on the crystal's structure and ground state.", "With spin–orbit coupling a gap in r²SCAN is usually too narrow, so it needn't be nearer the real one than the gap without."], "values": {"formation_energy_with_its_atom_put_in_its_element_eV": 4.58, "the_same_with_no_atom_moved_eV": 5.0, "element_as": "O₂ molecules", "change_of_net_moment_muB": 0.0}, "structure": {"cell": {"a": 7.909, "b": 12.312, "c": 5.448}, "sites": [["Bi", "4c", 0, 0.0921, 0.25], ["Mg", "8g", 0.1918, 0.4114, 0.25], ["V", "4c", 0, 0.6981, 0.25], ["O", "8e", 0.1693, 0, 0], ["O", "8f", 0, 0.3838, 0.0084], ["O", "8g", 0.1744, 0.7761, 0.25]], "relaxed_in": "r²SCAN", "starting_structure": "a calculated one from the Materials Project"}, "ground_state": {"method": "r²SCAN", "program": "dft", "energy_above_hull_meV_per_atom": 6, "magnetic_order": "none"}, "notes_on_the_results": {"notes": ["Of the sites that DFT relaxed, the cheapest is O1.", "Relaxing moves the nearest atoms: 2 Mg by 0.24 Å outwards; 2 Bi by 0.17 Å inwards.", "The crystal's gap in r²SCAN is 3.73 eV, and the vacancy leaves 2.0 electrons in it, about 1.6 eV above the valence band.", "A learned potential (PET-OMat) finds the crystal itself ready to distort, which may be its own error, so DFT started from the undistorted crystal. Other minima weren't looked for, and one may be lower. Also relaxed: O3, 0.50 eV higher (its largest move is Mg's 0.70 Å, its shortest new contact is Mg–O at 2.55 Å and its highest filled level lies about 2.1 eV above the valence band); O2, 0.83 eV higher (its largest move is O's 0.42 Å, its shortest new contact is Bi–O at 2.99 Å and its highest filled level lies about 2.3 eV above the valence band).", "The remaining notes are on the crystal's structure and ground state.", "Without spin–orbit coupling, a wide gap in r²SCAN of an oxide of Bi is typically within about 10% of the measured edge of absorption."]}, "run_times": {"this_property": ["The learned potential PET-OMat, relaxations of a supercell with a vacancy (119 atoms, 3 defect positions): 3.3 min on 16 vCPUs (Intel Xeon).", "r²SCAN relaxation in a fixed cell, 4 runs (6 k-points): from 63 s (120 atoms, 8 steps) to 2.1 min (119 atoms, 17 steps) on 16 vCPUs (AMD EPYC), summing to 5.4 min.", "r²SCAN single point, 8 runs (119 atoms): from 40 s (6 k-points) to 84 s (6 k-points, spin-polarised) on 16 vCPUs (AMD EPYC), summing to 8.6 min.", "r²SCAN single point, 2 runs (20 atoms): 10 s (36 k-points) and 14 s (96 k-points) on 4 vCPUs (AMD EPYC).", "Together these used 4.6 vCPU-hours.", "Its runs, timed or not, include those on the perfect crystal, but not any shared ones behind its element's energy."]}}